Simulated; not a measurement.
{"formula": "NiCuZn5", "space_group": "P4/mmm", "property": "orbital make-up of the electronic states", "method": {"name": "r²SCAN, with Löwdin's projections of the states", "program": "our DFT code", "known_error": "In our tests on 61 crystals, our DFT code and VASP agreed within 0.05 eV on a centre and 1 point on a share nine times in ten, but another choice of orbitals often changes a share by 10 to 60% of itself, and typically moves a centre by 0.1 eV, or by 0.3 for an early metal's d and 0.7 for a metal's p."}, "notes": ["Our DFT code projects the states on free atoms' orbitals, made orthogonal by Löwdin's method, and our own script averages over energy, so counts and shares are approximate.", "A shell's centre is the mean energy of the middle 80% of its filled states, over all its element's atoms, and its marks are the means around their 10% and 90% points. Its count includes its share of the bonds, so a formally empty shell has one too.", "In our tests against measurement (in arXiv:1505.05245 and arXiv:2007.11150), r²SCAN put the d states of Zn and Cd 1.6 to 3.2 eV too high.", "Energies are from the Fermi level, and states are counted down to −12 eV, or −17 for Zn 3d. A shell may have gaps between its marks, so its centre is a mean and needn't be a level. Weight in a distant band can pull a mark far out, and the centre too.", "Densities of states are of both spins, and are converged to about 5%, except beside narrow peaks and in dips. Those at the Fermi level are averaged over about 0.1 eV, so beside a steep edge they take in its tail."], "caution": "Some of these results are doubtful; see the notes after them.", "structure": {"cell": {"a": 4.128, "c": 5.659}, "sites": [["Ni", "1a", 0, 0, 0], ["Cu", "1d", 0.5, 0.5, 0.5], ["Zn", "1b", 0, 0, 0.5], ["Zn", "4i", 0, 0.5, 0.2261]], "relaxed_in": "r²SCAN", "starting_structure": "a calculated one from the Alexandria database"}, "values": {"filled_shells": {"Ni 3d": {"electrons_per_atom": 9.1, "centre_eV": -1.92, "lower_mark_eV": -3.2, "upper_mark_eV": -1.0}, "Cu 3d": {"electrons_per_atom": 9.8, "centre_eV": -3.35, "lower_mark_eV": -4.3, "upper_mark_eV": -2.6}, "Zn 3d": {"electrons_per_atom": 10.0, "centre_eV": -7.64, "lower_mark_eV": -8.4, "upper_mark_eV": -7.1}}, "states_at_the_fermi_level_per_eV_per_atom": 0.34, "mean_states_per_eV_per_atom_in_ranges_from_the_fermi_level": {"−1.5 to 0 eV": 0.44, "−0.3 to 0 eV": 0.36, "0 to 0.3 eV": 0.34, "0 to 1.5 eV": 0.27}, "shares_at_the_fermi_level_percent": {"Ni 3d": 23, "Cu 3d": 2, "Zn 3d": 2, "the rest": 73}, "states_at_the_fermi_level_per_eV_per_atom_of_its_element": {"Ni 3d": 0.56, "Cu 3d": 0.049, "Zn 3d": 0.009}}, "ground_state": {"method": "r²SCAN", "program": "our DFT code", "energy_above_hull_meV_per_atom": 111, "magnetic_order": "none"}, "notes_on_the_results": {"notes": ["Within 1.5 eV of the Fermi level the density of states, per eV and atom and averaged over about 0.1 eV, is highest (0.94) at the lower end of that range. Within 1.5 eV of the Fermi level it is lowest (0.21) at the upper end of that range.", "The rest of the states lies in shells that aren't named, such as most elements' outer s, or in no orbital, as between the atoms. At the Fermi level it is so large that the named shells are a poor description. Most metals' empty p shells aren't projected on, so their neighbours' counts and shares take in part of that weight."]}, "run_times": {"this_property": ["Our DFT code, r²SCAN single point with density of states (7 atoms, 567 k-points, 3,072-point k-mesh for the density of states): 44 s on 4 vCPUs (AMD EPYC)."]}}